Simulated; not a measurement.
{"formula": "CaAl2Se2S2", "space_group": "Cccm", "property": "lattice thermal conductivity", "of": {"temperature_K": 300}, "method": {"name": "the phonons' Boltzmann equation with three-phonon, four-phonon and isotope scattering, and wave-like tunnelling between branches, on forces from r²SCAN", "program": "The DFT code, phono3py 4.13 and FourPhonon 1.3, with our own scripts for the force constants", "known_error": "In our test of r²SCAN near 300 K on 44 crystals that are bonded in three dimensions, it lay typically 13% above single crystals' measured values and 50% above polycrystals', and one in ten was off by a factor of 2."}, "notes": ["Se and S are ordered here on sites with like surroundings, over which a real sample may mix them at random. The conductivity is the ordered model's. Scattering by disorder is left out, so the disordered alloy's may be several times lower, above all where it mixes unlike masses.", "The conductivity is a mean over directions, for the perfect lattice as it is at 0 K, whether or not that survives to this temperature.", "The force constants were fitted to the forces in 100 randomly displaced supercells, with Born charges found by perturbation theory with r²SCAN.", "The strongest bonds set the cubic forces' share, which says little of a loosely held atom.", "The carriers' medians are weighted by the heat that each mode carries, and that of the free path needn't be the product of the other two. These medians follow whichever modes still carry the heat, so more scattering can raise them.", "The carriers' speed along a direction is only its part that way, and the figures that name no direction are of the mean.", "Branches are counted from the lowest at each wavevector.", "The phonons' mesh has 550 wavevectors, and a listed mode's share of the heat is that of all its equivalent wavevectors together. The modes nearest Γ also stand for the longer waves that the mesh misses, so their shares, and those of the lowest frequencies, depend on the mesh.", "Tunnelling between branches is in the conductivity, and is left out of the shares of the heat and of the medians.", "Wavevectors q are in the reciprocal axes of the conventional cell.", "The remaining notes are on the crystal's structure and ground state.", "The gap in r²SCAN is typically 20 to 30% too narrow, by our tests."], "values": {"conductivity_W_per_m_K": 1.9, "conductivity_by_axis_W_per_m_K": {"a": 3.4, "b": 1.4, "c": 1.1}, "isotopically_pure_conductivity_W_per_m_K": 2.0, "conductivity_in_100_nm_grains_W_per_m_K": 1.6, "conductivity_by_axis_within_one_100_nm_grain_W_per_m_K": {"a": 2.6, "b": 1.1, "c": 0.9}, "frequency_below_which_heat_is_carried_in_100_nm_grains_cm-1": {"50%": 72, "90%": 390}, "percent_of_heat_by_the_lowest_three_branches_in_100_nm_grains": 45, "lattice_thermal_diffusivity_mm2_per_s": 1.3, "isochoric_heat_capacity_MJ_per_m3_K": 1.55, "heat_carriers": {"median_free_path_nm": 10, "median_speed_km_per_s": 2.5, "median_lifetime_ps": 4.0, "percent_of_heat_capacity_that_carries_half_the_heat": 1.6}, "heat_carriers_along_the_best_direction": {"median_speed_km_per_s": 2.1, "median_lifetime_ps": 3.8, "percent_of_heat_capacity_that_carries_half_the_heat": 1.3}, "heat_carriers_along_the_worst_direction": {"median_speed_km_per_s": 1.7, "median_lifetime_ps": 4.2, "percent_of_heat_capacity_that_carries_half_the_heat": 0.55}, "frequency_below_which_heat_is_carried_cm-1": {"50%": 61, "90%": 305}, "percent_of_heat_by_frequency_cm-1": {"0 to 50": 42, "50 to 100": 31, "100 to 150": 11, "150 to 200": 5, "200 to 250": 1, "250 to 300": 0, "300 to 350": 0, "350 to 400": 3, "400 to 450": 4, "over 450": 3}, "percent_of_heat_by_branch": {"1": 13, "2": 19, "3": 22, "4": 6, "5": 4, "6": 1, "7 to 42": 34}, "modes_that_carry_the_most_heat": [{"branch": 3, "at": "q = (1/11, 0, 0)", "equivalent_wavevectors": 2, "frequency_cm-1": 32, "speed_km_per_s": 6.3, "lifetime_ps": 60, "percent_of_heat": 8.6}, {"branch": 2, "at": "q = (1/11, 1/5, 0)", "equivalent_wavevectors": 4, "frequency_cm-1": 27, "speed_km_per_s": 3.2, "lifetime_ps": 30, "percent_of_heat": 2.6}, {"branch": 3, "at": "q = (1/11, 1/5, 0)", "equivalent_wavevectors": 4, "frequency_cm-1": 40, "speed_km_per_s": 5.1, "lifetime_ps": 8.2, "percent_of_heat": 1.8}, {"branch": 2, "at": "q = (1/11, 0, 1/5)", "equivalent_wavevectors": 4, "frequency_cm-1": 25, "speed_km_per_s": 3.1, "lifetime_ps": 22, "percent_of_heat": 1.7}, {"branch": 1, "at": "q = (1/11, 0, 0)", "equivalent_wavevectors": 2, "frequency_cm-1": 14, "speed_km_per_s": 2.8, "lifetime_ps": 56, "percent_of_heat": 1.6}, {"branch": 3, "at": "q = (0, 1/5, 0)", "equivalent_wavevectors": 2, "frequency_cm-1": 29, "speed_km_per_s": 4.4, "lifetime_ps": 15, "percent_of_heat": 1.6}, {"branch": 2, "at": "q = (0, 1/5, 0)", "equivalent_wavevectors": 2, "frequency_cm-1": 18, "speed_km_per_s": 2.7, "lifetime_ps": 37, "percent_of_heat": 1.5}, {"branch": 3, "at": "q = (0, 0, 1/5)", "equivalent_wavevectors": 2, "frequency_cm-1": 28, "speed_km_per_s": 4.4, "lifetime_ps": 14, "percent_of_heat": 1.4}], "heat_capacity_weighted_anharmonic_linewidth_percent_of_frequency": 2.4, "cubic_forces_at_classical_thermal_displacements_percent_of_harmonic": 17, "four_phonon_percent_of_heat_carrying_phonons_scattering": 13, "tunnelling_percent_of_conductivity": 10}, "structure": {"cell": {"a": 6.097, "b": 10.327, "c": 10.559}, "sites": [["Ca", "4a", 0, 0, 0.25], ["Al", "8l", 0.0075, 0.2639, 0], ["Se", "8k", 0.25, 0.25, 0.3289], ["S", "8l", 0.227, 0.0849, 0]], "relaxed_in": "r²SCAN", "starting_structure": "a calculated one, made by putting other elements into a structure from the Materials Project or the Crystallography Open Database and relaxing it with the learned potential PET-OMat"}, "ground_state": {"method": "r²SCAN", "program": "dft", "energy_above_hull_meV_per_atom": 15, "magnetic_order": "none"}, "notes_on_the_results": {"notes": ["The conductivity would be 15% higher without four-phonon scattering, and unchanged in the relaxation-time approximation.", "Our own correction for the longest sound waves, which phono3py's mesh samples poorly, gives 10% of the conductivity.", "The grains' walls are taken to scatter every phonon. The conductivity in grains includes 0.20 W/(m K) of tunnelling, which was calculated again with the walls' scattering added to the modes' widths. The values by axis within one grain include tunnelling.", "Tunnelling isn't calculated again for the mean values without four-phonon scattering and with one isotope of each element, but is held at 0.19 W/(m K).", "By the fitted force constants, the lowest optical mode at Γ is 58 cm⁻¹, moving the atoms mostly along b, with 61% of its kinetic energy on Se, 21% on S and 15% on Al; and the lowest mode of the waves that double the cell, at q = (0, 0, 1/2), is 29 cm⁻¹, moving the atoms mostly along b, with 52% of its kinetic energy on Se, 19% on S, 15% on Al and 14% on Ca. Under 40 cm⁻¹ the fit can be off by tens of cm⁻¹, and can hide a weak instability. A mode can be low because its atoms are heavy, so these shares needn't show which atom is held most loosely.", "A separate calculation of its harmonic spectrum, by frozen waves, found no imaginary mode at its own wavevectors."]}, "run_times": {"this_property": ["Drawing of randomly displaced supercells: 2 s on 4 vCPUs (AMD EPYC).", "r²SCAN single point, 102 runs: from 7 s (42 atoms, 2×2×2 k-mesh) to 30 s (70 atoms, 6 k-points) on 16 vCPUs, summing to 24 min.", "r²SCAN single point, 2 runs (42 atoms, 6 k-points): 18 s each on 4 vCPUs (AMD EPYC).", "r²SCAN DFPT permittivity and Born charges with their ground state (14 atoms, 32 k-points, further k-points of its own for the field's response): 16 s on 16 vCPUs (AMD EPYC).", "phono3py and FourPhonon, phonon Boltzmann transport with three-phonon scattering and randomly sampled four-phonon processes, after a fit of force constants to given forces (14 atoms, 550 three-phonon q-points): 3.1 min on 16 vCPUs (AMD EPYC).", "Together these used 7.3 vCPU-hours."]}}